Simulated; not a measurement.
{"formula": "Be2Ge2As3P", "space_group": "C2", "property": "Seebeck coefficient against doping and temperature", "of": {"carriers": "electrons"}, "method": {"name": "Boltzmann equation at a constant relaxation time, on HSE06's bands with spin–orbit coupling, as our own script fitted them to its levels and r²SCAN's", "program": "The DFT code and BoltzTraP2 26.3.1", "known_error": "In our tests on 16 doped crystals with gaps under 1 eV in r²SCAN, it missed 66 measured coefficients by 20 μV/K in the median, and nine in ten by under 70."}, "notes": ["Each mass is that of one parabolic band with as many electrons and the same conductivity or Seebeck coefficient.", "The values without an axis are for grains of all orientations side by side. In so low a symmetry the axes are the conductivity's principal ones, which are found anew at each doping and temperature.", "While one sign of carrier conducts, the coefficient depends on how the relaxation time changes with energy, and not on its length. The second set of values has scattering in proportion to the density of states, which in doped crystals missed measurements by more, nearly always falling short, and sometimes had the wrong sign.", "Doping only moves the Fermi level in the static crystal's bands, which is crude at 10²¹ per cm³. Phonon drag and polarons are left out, and whether the crystal can be so doped or so heated isn't calculated."], "values": {"net_doping_per_cm3": [1e+18, 1e+19, 1e+20, 1e+21], "seebeck_coefficient_microvolt_per_K": {"300 K": [-420, -232, -90, -37], "600 K": [-534, -338, -168, -79], "900 K": [-610, -415, -233, -118]}, "seebeck_coefficient_with_scattering_by_density_of_states_microvolt_per_K": {"300 K": [-353, -170, -45, -7], "600 K": [-456, -262, -97, -19], "900 K": [-518, -322, -143, -36]}, "seebeck_coefficient_by_axis_microvolt_per_K": {"best conducting": {"300 K": [-420, -230, -86, -35], "600 K": [-528, -333, -162, -75], "900 K": [-603, -407, -226, -114]}, "second": {"300 K": [-420, -231, -90, -37], "600 K": [-532, -338, -167, -79], "900 K": [-610, -414, -233, -118]}, "third": {"300 K": [-421, -239, -100, -41], "600 K": [-548, -354, -180, -85], "900 K": [-627, -432, -248, -126]}}, "conductivity_over_relaxation_time_1e18_per_ohm_m_s": {"300 K": [0.072, 0.7, 6.3, 51], "600 K": [0.064, 0.64, 6.0, 51], "900 K": [0.06, 0.6, 5.8, 51]}, "conductivity_over_relaxation_time_by_axis_1e18_per_ohm_m_s": {"best conducting": {"300 K": [0.096, 0.94, 8.2, 60], "600 K": [0.084, 0.83, 7.7, 60], "900 K": [0.076, 0.75, 7.2, 60]}, "second": {"300 K": [0.083, 0.81, 7.2, 58], "600 K": [0.074, 0.73, 6.8, 59], "900 K": [0.068, 0.68, 6.5, 58]}, "third": {"300 K": [0.036, 0.35, 3.6, 35], "600 K": [0.035, 0.35, 3.5, 36], "900 K": [0.035, 0.35, 3.5, 36]}}, "undoped_seebeck_coefficient_microvolt_per_K": {"600 K": 76, "900 K": 62}, "undoped_seebeck_coefficient_with_scattering_by_density_of_states_microvolt_per_K": {"600 K": 196, "900 K": 93}, "undoped_seebeck_coefficient_by_axis_microvolt_per_K": {"best conducting": {"600 K": 129, "900 K": 81}, "second": {"600 K": -4, "900 K": 9}, "third": {"600 K": 102, "900 K": 114}}, "undoped_conductivity_over_relaxation_time_1e18_per_ohm_m_s": {"600 K": 2.4e-05, "900 K": 0.0028}, "undoped_conductivity_over_relaxation_time_by_axis_1e18_per_ohm_m_s": {"best conducting": {"600 K": 3.1e-05, "900 K": 0.0035}, "second": {"600 K": 2.6e-05, "900 K": 0.003}, "third": {"600 K": 1.5e-05, "900 K": 0.0019}}, "undoped_carriers_of_each_sign_per_cm3": {"600 K": 170000000000000.0, "900 K": 2.2e+16}, "fermi_level_above_the_conduction_band_bottom_eV": {"300 K": [-0.06, 0.01, 0.12, 0.41], "600 K": [-0.18, -0.06, 0.1, 0.39], "900 K": [-0.33, -0.15, 0.05, 0.37]}, "conductivity_mass_in_electron_masses": {"300 K": [0.39, 0.4, 0.45, 0.55], "600 K": [0.44, 0.44, 0.47, 0.55], "900 K": [0.47, 0.47, 0.49, 0.55]}, "seebeck_mass_in_electron_masses": {"300 K": [0.57, 0.58, 0.69, 1.2], "600 K": [0.68, 0.69, 0.78, 1.4], "900 K": [0.83, 0.84, 0.91, 1.5]}, "highest_power_factor_over_relaxation_time_1e10_W_per_m_K2_s": {"300 K": 7.1, "600 K": 32, "900 K": 72}, "doping_at_that_power_factor_per_cm3": {"300 K": 1e+21, "600 K": 1e+21, "900 K": 1e+21}, "seebeck_coefficient_at_that_power_factor_microvolt_per_K": {"300 K": -37, "600 K": -79, "900 K": -118}, "with_a_coefficient_of_at_least_100_microvolt_per_K": {"highest_power_factor_over_relaxation_time_1e10_W_per_m_K2_s": {"300 K": 5.2, "600 K": 23}, "doping_at_that_power_factor_per_cm3": {"300 K": 8e+19, "600 K": 4e+20}, "seebeck_coefficient_at_that_power_factor_microvolt_per_K": {"300 K": -102, "600 K": -101}}, "gap_of_these_bands_eV": 1.24}, "structure": {"cell": {"a": 11.984, "b": 5.35, "c": 5.342, "beta": 116.46}, "sites": [["Be", "4c", 0.1216, 0, 0.8631], ["Ge", "4c", 0.1235, 0.4864, 0.379], ["As", "2a", 0, 0.7696, 0], ["As", "4c", 0.2501, 0.2428, 0.2199], ["P", "2b", 0, 0.2189, 0.5]], "relaxed_in": "r²SCAN", "starting_structure": "a calculated one from the Open Quantum Materials Database"}, "ground_state": {"method": "r²SCAN", "program": "dft", "energy_above_hull_meV_per_atom": 3, "magnetic_order": "none"}, "notes_on_the_results": {"notes": ["The bands are r²SCAN's, corrected by a fit to HSE06's own levels at 53 k-points. Near the edges the fit misses a point that is left out of it by about 3 meV, on average.", "The bands have a gap of 1.24 eV, against a gap of 0.85 eV in r²SCAN with spin–orbit coupling.", "Within 0.3 eV of their bottom, the conduction bands have minima at a point near k = (0.9, 0, 0) (2 valleys) and at the zone-boundary point k = (1, 0, 0) (one valley, 0.06 eV higher). Here k is in the reciprocal axes of the conventional cell. Valleys with a barrier of under 15 meV between them count as one. Where two bands cross, the interpolation can make the crossing look like a valley.", "The sums count the calculated bands' states within 1.2 eV of the band edges, with BoltzTraP2's limit on the Fermi function's argument (fd._FD_XMAX) set to 60. For the second set, our script finds the mean squared velocity at each energy in bins of 0.005 meV, on up to eight randomly shifted k-meshes.", "BoltzTraP2 interpolated the bands from 609 k-points that symmetry leaves distinct, and misses further points near the edges by about 1 meV. As a check, the sums were repeated with those further points in the interpolation, with other random shifts. That changes the given tables of Seebeck coefficients and conductivities by 2% or less, with a coefficient's size taken as at least 86 μV/K and at most 500.", "The undoped values hang on the gap, and the coefficient above all on the assumption that electrons and holes have the same relaxation time. At 600 and 900 K they hold only for a perfect crystal, since a real one's defects can outnumber so few carriers. At 300 K so few carriers cross the gap that they aren't given.", "The highest power factor is sought among the dopings of 10¹⁷ to 10²¹ per cm³ that give the coefficient the carriers' own sign, and leave the Fermi level within 0.5 eV of the gap. At 300, 600 and 900 K it is still rising at one of those limits. At 300 and 600 K its coefficient is under 100 μV/K in size, so the carriers' own conduction of heat would leave a poor thermoelectric.", "The remaining notes are on the crystal's structure and ground state.", "At its size, the gap in r²SCAN is typically 20 to 40% too narrow, by our tests, and can be under half the real one."]}, "run_times": {"this_property": ["r²SCAN+SOC single point with band energies, 8 runs (8 atoms, 135 k-points): from 14 s (bands at 22 k-points) to 33 s (bands at 129 k-points) on 16 vCPUs (AMD EPYC), summing to 3.3 min.", "Gaussian-process model of a hybrid's correction to the bands, 3 runs: 2 s each on 4 vCPUs (AMD EPYC), summing to 6 s.", "HSE06+SOC single point with band energies, 2 runs (8 atoms, 32 k-points, light settings): 1.9 min (bands at 18 k-points) and 2.7 min (bands at 22 k-points) on 16 vCPUs (AMD EPYC).", "BoltzTraP2, band interpolation and Boltzmann transport, 2 runs (8 atoms, 14 bands): 59 s (645 irreducible k-points) and 74 s (609 irreducible k-points) on 4 vCPUs (AMD EPYC).", "BoltzTraP2, band interpolation and search for valleys (8 atoms, 14 bands, 609 irreducible k-points): 32 s on 4 vCPUs (AMD EPYC).", "Together these used 2.3 vCPU-hours."]}}